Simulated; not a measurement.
{"formula": "SrMg2FeH8", "space_group": "P-3m1", "property": "lattice thermal conductivity", "of": {"temperature_K": 300}, "method": {"name": "the phonons' Boltzmann equation with three-phonon, four-phonon and isotope scattering, and wave-like tunnelling between branches, on forces from r²SCAN", "program": "The DFT code, phono3py 4.13 and FourPhonon 1.3, with our own scripts for the force constants", "known_error": "In our test of r²SCAN near 300 K on 44 crystals that are bonded in three dimensions, it lay typically 13% above single crystals' measured values and 50% above polycrystals', and one in ten was off by a factor of 2. None of those was a metal or a magnet, or held hydrogen."}, "notes": ["The crystal is taken as perfectly ordered, and any mixing of its elements on one kind of site, as in a solid solution, would usually lower the conductivity, and greatly if their masses differ widely.", "The conductivity is a mean over directions, for the perfect lattice as it is at 0 K, whether or not that survives to this temperature.", "The force constants were fitted to the forces in 90 randomly displaced supercells, with Born charges found by perturbation theory with r²SCAN.", "The strongest bonds set the cubic forces' share, which says little of a loosely held atom.", "The carriers' medians are weighted by the heat that each mode carries, and that of the free path needn't be the product of the other two. These medians follow whichever modes still carry the heat, so more scattering can raise them.", "Branches are counted from the lowest at each wavevector.", "The phonons' mesh has 847 wavevectors, and a listed mode's share of the heat is that of all its equivalent wavevectors together. The modes nearest Γ also stand for the longer waves that the mesh misses, so their shares, and those of the lowest frequencies, depend on the mesh.", "Tunnelling between branches is in the conductivity, and is left out of the shares of the heat and of the medians.", "Hydrogen's zero-point motion is large, and its effect on the force constants is left out. In our test, r²SCAN gave LiH 1.5 times its measured conductivity, and NaH 3 times a pressed pellet's.", "Wavevectors q are in the reciprocal axes of the conventional cell.", "The remaining notes are on the crystal's structure and ground state.", "The gap in r²SCAN is typically 20 to 30% too narrow, by our tests."], "structure": {"cell": {"a": 4.468, "c": 6.539}, "sites": [["Sr", "1a", 0, 0, 0], ["Mg", "2d", "1/3", "2/3", 0.3791], ["Fe", "1b", 0, 0, 0.5], ["H", "2d", "1/3", "2/3", 0.0882], ["H", "6i", 0.1611, 0.8389, 0.643]], "relaxed_in": "r²SCAN", "starting_structure": "a calculated one from the Materials Project"}, "values": {"conductivity_W_per_m_K": 7.1, "conductivity_by_axis_W_per_m_K": {"a": 8.3, "b": 8.3, "c": 4.8}, "isotopically_pure_conductivity_W_per_m_K": 7.3, "conductivity_in_100_nm_grains_W_per_m_K": 4.9, "conductivity_by_axis_within_one_100_nm_grain_W_per_m_K": {"a": 6.0, "b": 6.0, "c": 2.8}, "frequency_below_which_heat_is_carried_in_100_nm_grains_cm-1": {"50%": 102, "90%": 256}, "percent_of_heat_by_the_lowest_three_branches_in_100_nm_grains": 54, "lattice_thermal_diffusivity_mm2_per_s": 3.5, "isochoric_heat_capacity_MJ_per_m3_K": 2.05, "heat_carriers": {"median_free_path_nm": 33, "median_speed_km_per_s": 3.3, "median_lifetime_ps": 10, "percent_of_heat_capacity_that_carries_half_the_heat": 1.5}, "frequency_below_which_heat_is_carried_cm-1": {"50%": 81, "90%": 219}, "percent_of_heat_by_frequency_cm-1": {"0 to 50": 21, "50 to 100": 42, "100 to 150": 13, "150 to 200": 13, "200 to 250": 5, "250 to 300": 3, "over 300": 4}, "percent_of_heat_by_branch": {"1": 20, "2": 25, "3": 21, "4": 6, "5": 9, "6": 8, "7 to 36": 11}, "modes_that_carry_the_most_heat": [{"branch": 1, "at": "q = (1/11, 0, 0)", "equivalent_wavevectors": 6, "frequency_cm-1": 30, "speed_km_per_s": 3.8, "lifetime_ps": 61, "percent_of_heat": 5.9}, {"branch": 3, "at": "q = (1/11, 0, 0)", "equivalent_wavevectors": 6, "frequency_cm-1": 51, "speed_km_per_s": 6.0, "lifetime_ps": 19, "percent_of_heat": 4.7}, {"branch": 3, "at": "q = (0, 1/11, 1/7)", "equivalent_wavevectors": 6, "frequency_cm-1": 66, "speed_km_per_s": 5.5, "lifetime_ps": 20, "percent_of_heat": 3.7}, {"branch": 2, "at": "q = (1/11, 0, 0)", "equivalent_wavevectors": 6, "frequency_cm-1": 33, "speed_km_per_s": 4.0, "lifetime_ps": 32, "percent_of_heat": 3.5}, {"branch": 3, "at": "q = (1/11, 0, 1/7)", "equivalent_wavevectors": 6, "frequency_cm-1": 64, "speed_km_per_s": 5.4, "lifetime_ps": 17, "percent_of_heat": 3.0}, {"branch": 2, "at": "q = (0, 1/11, 1/7)", "equivalent_wavevectors": 6, "frequency_cm-1": 41, "speed_km_per_s": 3.5, "lifetime_ps": 34, "percent_of_heat": 2.5}, {"branch": 2, "at": "q = (1/11, 0, 1/7)", "equivalent_wavevectors": 6, "frequency_cm-1": 44, "speed_km_per_s": 3.9, "lifetime_ps": 24, "percent_of_heat": 2.1}, {"branch": 1, "at": "q = (0, 0, 1/7)", "equivalent_wavevectors": 2, "frequency_cm-1": 28, "speed_km_per_s": 3.7, "lifetime_ps": 60, "percent_of_heat": 1.9}], "heat_capacity_weighted_anharmonic_linewidth_percent_of_frequency": 2.7, "cubic_forces_at_classical_thermal_displacements_percent_of_harmonic": 19, "four_phonon_percent_of_heat_carrying_phonons_scattering": 8, "tunnelling_percent_of_conductivity": 3}, "ground_state": {"method": "r²SCAN", "program": "dft", "energy_above_hull_meV_per_atom": 0, "magnetic_order": "none"}, "notes_on_the_results": {"notes": ["The conductivity would be 9% higher without four-phonon scattering, and 2% lower in the relaxation-time approximation.", "Our own correction for the longest sound waves, which phono3py's mesh samples poorly, gives 13% of the conductivity.", "The grains' walls are taken to scatter every phonon. The conductivity in grains includes 0.23 W/(m K) of tunnelling, which was calculated again with the walls' scattering added to the modes' widths. The values by axis within one grain include tunnelling.", "Tunnelling isn't calculated again for the mean values without four-phonon scattering and with one isotope of each element, but is held at 0.23 W/(m K).", "By the fitted force constants, the lowest optical mode at Γ is 116 cm⁻¹, moving the atoms mostly perpendicular to c, with 56% of its kinetic energy on Sr, 24% on Fe and 18% on Mg; and the lowest mode of the waves that double the cell, at A, is 83 cm⁻¹, moving the atoms mostly perpendicular to c, with 99% of its kinetic energy on Sr. A mode can be low because its atoms are heavy, so these shares needn't show which atom is held most loosely.", "A separate calculation of its harmonic spectrum, by frozen waves, found no imaginary mode at its own wavevectors."]}, "run_times": {"this_property": ["Drawing of randomly displaced supercells: 2 s on 4 vCPUs (Intel Xeon).", "r²SCAN single point, 52 runs: from 4 s (48 atoms, 16 k-points) to 20 s (60 atoms, 40 k-points) on 16 vCPUs (AMD EPYC), summing to 7.5 min.", "r²SCAN single point, 42 runs: from 11 s (36 atoms, 16 k-points) to 21 s (60 atoms, 8 k-points) on 4 vCPUs (AMD EPYC), summing to 11 min.", "r²SCAN DFPT permittivity and Born charges with their ground state (12 atoms, 144 k-points, further k-points of its own for the field's response): 10 s on 16 vCPUs (AMD EPYC).", "phono3py and FourPhonon, phonon Boltzmann transport with three-phonon scattering and randomly sampled four-phonon processes, after a fit of force constants to given forces (12 atoms, 847 three-phonon q-points): 5.5 min on 16 vCPUs (AMD EPYC).", "Together these used 4.2 vCPU-hours."]}}